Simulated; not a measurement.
{"formula": "BaSrMgSbP", "space_group": "Cmc2_1", "property": "electric field gradients and quadrupole couplings", "method": {"name": "r²SCAN+rVV10", "program": "dft", "known_error": "In our tests on 74 crystals, 83 quadrupole couplings of various elements lay typically 10% from the measured ones, and within 25% four times in five, though small ones can be far off."}, "notes": ["The gradients are for atoms at rest. Vzz is the tensor's principal value of largest size. A coupling is the size of eQVzz/h, for the isotope's tabulated quadrupole moment Q (Stone, IAEA, INDC(NDS)-0833, 2021).", "Spin–orbit coupling is left out, which can move the gradients at and beside Sb. In our tests it moved some heavy elements' by next to nothing, and Bi's in Bi₂Se₃ by over half.", "The remaining notes are on the crystal's structure and ground state.", "Without spin–orbit coupling, a narrow gap in r²SCAN+rVV10 of a compound of Sb, Te, Hg or Tl can be too wide as well as too narrow."], "caution": "Some of these results are doubtful; see the notes after them.", "structure": {"cell": {"a": 4.579, "b": 17.342, "c": 8.055}, "sites": [["Ba", "4a", 0, 0.2185, 0], ["Sr", "4a", 0, 0.0365, 0.3668], ["Mg", "4a", 0, 0.4062, 0.2059], ["Sb", "4a", 0, 0.4329, 0.572], ["P", "4a", 0, 0.1592, 0.6277]], "relaxed_in": "r²SCAN+rVV10", "starting_structure": "a calculated one from the Open Quantum Materials Database"}, "values": {"sites": {"Ba": {"Vzz_1e21_V_per_m2": 9.07, "asymmetry": 0.75, "isotope": "137Ba", "quadrupole_coupling_size_MHz": 51.7, "highest_NQR_line_MHz": 28.2}, "Sr": {"Vzz_1e21_V_per_m2": -3.13, "asymmetry": 0.9, "isotope": "87Sr", "quadrupole_coupling_size_MHz": 23.1, "highest_NQR_line_MHz": 3.59}, "Mg": {"Vzz_1e21_V_per_m2": -1.21, "asymmetry": 0.3, "isotope": "25Mg", "quadrupole_coupling_size_MHz": 5.83, "highest_NQR_line_MHz": 1.72}, "Sb": {"Vzz_1e21_V_per_m2": -13.8, "asymmetry": 0.43, "Vzz_axis": "along a", "isotope": "121Sb", "quadrupole_coupling_size_MHz": 182, "highest_NQR_line_MHz": 52.7}, "P": {"Vzz_1e21_V_per_m2": -2.99, "asymmetry": 0.54}}}, "ground_state": {"method": "r²SCAN+rVV10", "program": "dft", "energy_above_hull_meV_per_atom": 19, "magnetic_order": "none"}, "notes_on_the_results": {"notes": ["By Löwdin's projections, Sb's p orbital along the axis of Vzz holds 1.43 electrons, and the two across it 1.40 each on average. These counts move charge from anions to cations, so they compare only between sites with like neighbours, and to about 0.03 electron. In our tests an imbalance of under 0.2 electron followed the gradient poorly.", "Where the asymmetry is near 1, Vzz's sign and axis say little."]}, "run_times": {"this_property": ["r²SCAN+rVV10 single point with electric field gradients (10 atoms, 144 k-points): 35 s on 4 vCPUs (AMD EPYC).", "r²SCAN+rVV10 single point (10 atoms, 144 k-points): 42 s on 4 vCPUs (AMD EPYC).", "Together these used 5.1 vCPU-minutes."]}}